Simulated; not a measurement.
{"formula": "Mg(H2PO4)2·2H2O", "space_group": "P2_1/c", "property": "Seebeck coefficient against doping and temperature", "of": {"carriers": "electrons"}, "method": {"name": "Boltzmann equation at a constant relaxation time, on HSE06's bands with spin–orbit coupling, as our own script fitted them to its levels and r²SCAN's", "program": "The DFT code and BoltzTraP2 26.3.1", "known_error": "In our only tests with gaps over 1 eV in r²SCAN, on three oxides and TiCoSb, whose gaps reach 2.2 eV, it fell short of all 14 measured coefficients, typically by a third. Our checks add no k-points between the lines that a note describes, so a value can occasionally be off by several times what they show, above all where many bands cross near an edge, as in a supercell."}, "notes": ["Each mass is that of one parabolic band with as many electrons and the same conductivity or Seebeck coefficient.", "The values without an axis are for grains of all orientations side by side. In so low a symmetry the axes are the conductivity's principal ones, which are found anew at each doping and temperature.", "While one sign of carrier conducts, the coefficient depends on how the relaxation time changes with energy, and not on its length. The second set of values has scattering in proportion to the density of states, which in doped crystals missed measurements by more, nearly always falling short, and sometimes had the wrong sign.", "The highest power factor is sought among the dopings of 10¹⁷ to 10²¹ per cm³ that give the coefficient the carriers' own sign, and leave the Fermi level within 0.5 eV of the gap.", "Doping only moves the Fermi level in the static crystal's bands, which is crude at 10²¹ per cm³. Phonon drag and polarons are left out, and whether the crystal can be so doped or so heated isn't calculated.", "The remaining notes are on the crystal's structure and ground state.", "The gap in r²SCAN+rVV10 is typically 20 to 30% too narrow, by our tests."], "values": {"net_doping_per_cm3": [1e+18, 1e+19, 1e+20, 1e+21], "seebeck_coefficient_microvolt_per_K": {"300 K": [-404, -213, -68, null], "600 K": [-493, -298, -123, null], "900 K": [-546, -350, -166, null]}, "seebeck_coefficient_with_scattering_by_density_of_states_microvolt_per_K": {"300 K": [-360, -173, -45, null], "600 K": [-448, -254, -89, null], "900 K": [-499, -303, -125, null]}, "seebeck_coefficient_by_axis_microvolt_per_K": {"best conducting": {"300 K": [-404, null, -68, null], "600 K": [-493, -298, -123, null], "900 K": [-546, -350, -165, null]}, "second": {"300 K": [null, null, -68, null], "600 K": [-493, -298, -123, null], "900 K": [-547, -350, -166, null]}, "third": {"300 K": [-404, -213, -67, null], "600 K": [-493, -298, -123, null], "900 K": [-546, -350, -165, null]}}, "conductivity_over_relaxation_time_1e18_per_ohm_m_s": {"300 K": [0.056, 0.56, 5.5, null], "600 K": [0.055, 0.55, 5.4, null], "900 K": [0.054, 0.54, 5.3, null]}, "conductivity_over_relaxation_time_by_axis_1e18_per_ohm_m_s": {"best conducting": {"300 K": [0.057, null, 5.6, null], "600 K": [0.056, 0.56, 5.5, null], "900 K": [0.055, 0.55, 5.4, null]}, "second": {"300 K": [null, null, 5.4, null], "600 K": [0.055, 0.55, 5.3, null], "900 K": [0.054, 0.54, 5.3, null]}, "third": {"300 K": [0.055, 0.55, 5.4, null], "600 K": [0.054, 0.54, 5.3, null], "900 K": [0.053, 0.53, 5.2, null]}}, "fermi_level_above_the_conduction_band_bottom_eV": {"300 K": [-0.06, 0.01, 0.15, null], "600 K": [-0.17, -0.04, 0.14, null], "900 K": [-0.3, -0.11, 0.11, null]}, "conductivity_mass_in_electron_masses": {"300 K": [0.5, 0.5, 0.52, null], "600 K": [0.51, 0.51, 0.52, null], "900 K": [0.52, 0.52, 0.53, null]}, "seebeck_mass_in_electron_masses": {"300 K": [0.5, 0.5, 0.5, null], "600 K": [0.5, 0.5, 0.5, null], "900 K": [0.5, 0.5, 0.51, null]}, "highest_power_factor_over_relaxation_time_1e10_W_per_m_K2_s": {"300 K": 3.0, "600 K": 8.2, "900 K": 15}, "doping_at_that_power_factor_per_cm3": {"300 K": 3e+19, "600 K": 9e+19, "900 K": 2e+20}, "seebeck_coefficient_at_that_power_factor_microvolt_per_K": {"300 K": -132, "600 K": -133, "900 K": -129}, "gap_of_these_bands_eV": 7.66}, "structure": {"cell": {"a": 5.225, "b": 9.89, "c": 8.53, "beta": 123.78}, "sites": [["Mg", "2a", 0, 0, 0], ["H", "4e", 0.1164, 0.2182, 0.5046], ["H", "4e", 0.4021, 0.5759, 0.3361], ["H", "4e", 0.4153, 0.0465, 0.7287], ["H", "4e", 0.4659, 0.6125, 0.1055], ["P", "4e", 0.1019, 0.714, 0.8425], ["O", "4e", 0.0069, 0.163, 0.8519], ["O", "4e", 0.1288, 0.1614, 0.6063], ["O", "4e", 0.1246, 0.6336, 0.3622], ["O", "4e", 0.4229, 0.6471, 0.9834], ["O", "4e", 0.4681, 0.0355, 0.2036]], "relaxed_in": "r²SCAN+rVV10", "starting_structure": "a calculated one from the Materials Project"}, "ground_state": {"method": "r²SCAN+rVV10", "program": "dft", "energy_above_hull_meV_per_atom": 0, "magnetic_order": "none"}, "notes_on_the_results": {"notes": ["The bands are r²SCAN's, corrected by a fit to HSE06's own levels at 37 k-points. Near the edges the fit misses a point that is left out of it by about 1 meV, on average.", "The bands have a gap of 7.66 eV, against a gap of 6.41 eV in r²SCAN with spin–orbit coupling.", "Within 0.3 eV of their bottom, the conduction bands have minima at Γ (one valley).", "The sums count the calculated bands' states within 1.2 eV of the band edges, with BoltzTraP2's limit on the Fermi function's argument (fd._FD_XMAX) set to 60. For the second set, our script finds the mean squared velocity at each energy in bins of 0.005 meV, on up to eight randomly shifted k-meshes.", "BoltzTraP2 interpolated the bands from 438 k-points that symmetry leaves distinct, and misses further points near the edges by about 1 meV. The crystal's lattice planes lie up to 9.9 Å apart, so each k-point near a band edge was put on a line of 12 across the zone, at right angles to those planes. As a check, the sums were repeated with lines of half as many, and with a Fourier series that is smoother from one line to the next, each time with other random shifts. That changes the given tables of Seebeck coefficients and conductivities by 5% or less, with a coefficient's size taken as at least 86 μV/K and at most 500. Any that it changes by over 5%, or doesn't give, is null, as is an axis's coefficient wherever its conductivity is. So is any mass or power factor that rests on one, or itself changes by over 10%, or whose best doping isn't settled.", "A Seebeck coefficient is also null where the Fermi level would lie over 0.5 eV beyond the gap, which wasn't calculated."]}, "run_times": {"this_property": ["r²SCAN single point, 2 runs (42 atoms): 9 s (36 k-points) and 14 s (108 k-points) on 16 vCPUs (AMD EPYC).", "r²SCAN single point with band energies, 2 runs (42 atoms, 36 k-points): 7 s (bands at 15 k-points) and 18 s (bands at 77 k-points) on 16 vCPUs (AMD EPYC).", "r²SCAN+SOC single point with band energies, 5 runs (42 atoms, 36 k-points): from 41 s (bands at 7 k-points) to 1.7 min (bands at 42 k-points) on 16 vCPUs, summing to 5.6 min.", "Gaussian-process model of a hybrid's correction to the bands, 3 runs: 1 to 2 s each on 4 vCPUs, summing to 4 s.", "HSE06+SOC single point with band energies, 3 runs (42 atoms, 12 k-points, light settings): from 86 s (bands at 12 k-points) to 6.0 min (bands at 9 k-points) on 32 vCPUs, summing to 11 min.", "r²SCAN+SOC single point with band energies, 4 runs (42 atoms, 36 k-points): from 2.3 min (bands at 73 k-points) to 4.3 min (bands at 72 k-points) on 16 vCPUs (Intel Xeon), summing to 12 min.", "BoltzTraP2, band interpolation and Boltzmann transport, 3 runs (42 atoms, 14 bands): from 43 s (284 irreducible k-points) to 47 s (438 irreducible k-points) on 4 vCPUs (AMD EPYC), summing to 2.3 min.", "BoltzTraP2, band interpolation and search for valleys (42 atoms, 14 bands, 154 irreducible k-points): 5 s on 4 vCPUs (AMD EPYC).", "Together these used 11 vCPU-hours."]}}